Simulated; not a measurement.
{"formula": "HfNbMoZn", "space_group": "P4mm", "property": "optical response and colour of a metal", "method": {"name": "r²SCAN", "program": "dft", "known_error": "In our tests on 21 metals, its reflectance near 633 nm missed the measured one by 4 percentage points in the median, but by 19 to 28 in copper, TiN and AuAl₂, and in an earlier test by 38 in VN."}, "notes": ["The spectrum is that of independent particles, without local fields or spin–orbit coupling. The free electrons' damping isn't calculated, but taken as 0.1 eV. The transitions between bands are smeared by 0.1 eV, and their lifetimes, which would smooth peaks and dips, are left out.", "A reflectance is a flat surface's at normal incidence, and the colour is that of its mirror reflection in daylight. They and ε are means over polarisations. The film is free-standing and has that mean ε, and the sunlight is AM1.5G. The sphere is far smaller than the wavelength, and a value for a range is a mean over photon energy. The dip is the lowest clear local minimum from 390 to 750 nm, and its place is only rough.", "The lowest plasmon is taken as the first energy at which ε₁ rises through zero with an ε₂ under 2, or under 5 if that zero is sharp. The strongest peak of energy loss can lie far higher. Over 8 eV ε₁ often grazes zero, so the plasmon can be many eV wide, and another zero could have counted. Its energy hasn't been tested against measurement."], "structure": {"cell": {"a": 3.322, "c": 6.246}, "sites": [["Hf", "1a", 0, 0, 0], ["Nb", "1a", 0, 0, 0.4888], ["Mo", "1b", 0.5, 0.5, 0.2604], ["Zn", "1b", 0.5, 0.5, 0.7369]], "relaxed_in": "r²SCAN", "starting_structure": "a calculated one from the Alexandria database"}, "values": {"unscreened_plasma_energy_of_free_electrons_eV": 4.15, "least_unscreened_plasma_energy_over_polarisations_eV": 3.9, "polarisation_of_plasmon_and_onset": "none, as they are those of the mean ε", "lowest_plasmon_eV": 15.27, "interband_onset_eV": null, "reflectance_percent": {"450 nm": 50, "550 nm": 51, "633 nm": 56, "650 nm": 57}, "permittivity_at_633_nm": {"ε1": 1.9, "ε2": 25}, "dip_in_reflectance": {"wavelength_nm": 450, "reflectance_percent": 50}, "interband_ε2": {"0.5 eV": 53, "0.75 eV": 40, "1 eV": 34, "1.25 eV": 29, "1.5 eV": 29, "2 eV": 24, "3 eV": 23, "5 eV": 13}, "colour_CIELAB": {"L*": 77, "a*": 2, "b*": 2, "C*": 3}, "sunlight_absorbed_by_an_opaque_piece_percent": 43, "daylight_through_a_10_nm_film_percent": 21, "width_of_hyperbolic_range_eV": 0.0, "absorption_of_a_small_sphere_in_water_um2_per_um3": {"400 to 700 nm": 10, "700 to 1350 nm": 4.3}, "mean_interband_ε2_from_800_to_2500_nm": 36}, "ground_state": {"method": "r²SCAN", "program": "dft", "energy_above_hull_meV_per_atom": 34, "magnetic_order": "none"}, "notes_on_the_results": {"notes": ["The free electrons' plasma energy is 4.15 eV (4.3 across c and 3.9 along c). The mean ε₁ first rises through zero at 0.92 eV, but with an ε₂ of 39 that is too damped to count as a plasmon. The lowest zero that is sharp, or has little loss, is the plasmon at 15.27 eV.", "Up to 8 eV, the mean ε₂ of the transitions between bands has a local peak of 28 at 3.2 eV. It is already over 1 at 0.3 eV, the lowest energy that is looked at, so no onset is given. A clear window, in which it stays under 1 just above the plasmon, is looked for only where the plasmon lies under 5 eV.", "At 633 nm, depending on the polarisation, it reflects 57% across c and 53% along c, a contrast of 4 points.", "The absorption of a small sphere of it in water has no strong, clear peak between 0.5 and 5 eV, but rises to 40 μm² per μm³ by 5 eV. The sphere's plasmon needs ε₁ near −3.5 and a small ε₂.", "From 3.73 eV to 4.09 eV, ε₁ is negative for one polarisation and positive for another, and that is the widest of several such stretches. But to count as hyperbolic it has to be larger in size than ε₂ in both, and no such range is 0.05 eV wide. Within that stretch it comes nearest at 3.96 eV, where ε is −1.1 + 13i across c and 1.4 + 19i along c."]}, "run_times": {"this_property": ["r²SCAN single point with independent-particle optics (4 atoms, 810 k-points, 405-point k-mesh for the optics, 70 bands, k·p interpolation between the k-points): 34 s on 4 vCPUs (AMD EPYC)."]}}